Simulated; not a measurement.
{"formula": "Tl2MnGeSe4", "space_group": "I-42m", "property": "orbital make-up of the electronic states", "method": {"name": "r²SCAN+rVV10, with Löwdin's projections of the states", "program": "our DFT code", "known_error": "In our tests on 61 crystals, our DFT code and VASP agreed within 0.05 eV on a centre and 1 point on a share nine times in ten, but another choice of orbitals often changes a share by 10 to 60% of itself, and typically moves a centre by 0.1 eV, or by 0.3 for an early metal's d and 0.7 for a metal's p."}, "notes": ["Our DFT code projects the states on free atoms' orbitals, made orthogonal by Löwdin's method, and our own script averages over energy, so counts and shares are approximate.", "A shell's centre is the mean energy of the middle 80% of its filled states, over all its element's atoms, and its marks are the means around their 10% and 90% points. Its count includes its share of the bonds, so a formally empty shell has one too.", "Energies are from the valence-band top, and states are counted down to −12 eV, or −17 for Tl 6s, Tl 6p, Ge 4s, Ge 4p and Se 4p. A shell may have gaps between its marks, so its centre is a mean and needn't be a level. Weight in a distant band can pull a mark far out, and the centre too.", "The shares of the highest filled and the lowest empty state are means over any states that are degenerate with them. Those within 0.3 eV can differ, since a flatter band nearby can outweigh that state.", "The rest of the states lies in shells that aren't named, such as most elements' outer s, or in no orbital, as between the atoms. Most metals' empty p shells aren't projected on, so their neighbours' counts and shares take in part of that weight.", "These states are calculated without spin–orbit coupling, which would split Se 4p and Tl 6p.", "The remaining notes are on the crystal's structure and ground state.", "Without a U, the gap in r²SCAN+rVV10 of a compound with moments on an open d shell can be several times too narrow.", "With spin–orbit coupling a gap in r²SCAN+rVV10 is usually too narrow, so it needn't be nearer the real one than the gap without.", "r²SCAN+rVV10 can choose the wrong magnetic order, or give one to a crystal that really has none."], "caution": "The crystal's structure or ground state is in some doubt; see the notes after the results.", "structure": {"cell": {"a": 8.008, "c": 6.549}, "sites": [["Tl", "4c", 0, 0.5, 0], ["Mn", "2a", 0, 0, 0], ["Ge", "2b", 0, 0, 0.5], ["Se", "8i", 0.1635, 0.1635, 0.2713]], "relaxed_in": "r²SCAN+rVV10", "starting_structure": "a calculated one, made by putting other elements into a structure from the Materials Project or the Crystallography Open Database and relaxing it with the learned potential PET-OMat"}, "values": {"filled_shells": {"Tl 6s": {"electrons_per_atom": 1.8, "centre_eV": -4.6, "lower_mark_eV": -6.6, "upper_mark_eV": -1.1}, "Tl 6p": {"electrons_per_atom": 1.1, "centre_eV": null, "lower_mark_eV": null, "upper_mark_eV": -1.4}, "Mn 3d": {"electrons_per_atom": 5.3, "centre_eV": -2.81, "lower_mark_eV": -3.8, "upper_mark_eV": -1.0}, "Ge 4s": {"electrons_per_atom": 1.3, "centre_eV": -9.58, "lower_mark_eV": -14.1, "upper_mark_eV": -7.0}, "Ge 4p": {"electrons_per_atom": 2.3, "centre_eV": null, "lower_mark_eV": null, "upper_mark_eV": -2.6}, "Se 4p": {"electrons_per_atom": 4.6, "centre_eV": -2.41, "lower_mark_eV": -5.4, "upper_mark_eV": -0.7}}, "shares_within_0.3_eV_of_the_valence_band_top_percent": {"Se 4p": 70, "Mn 3d": 16, "Tl 6s": 11, "Tl 6p": 1, "the rest": 2}, "shares_within_0.3_eV_of_the_conduction_band_bottom_percent": {"Tl 6p": 68, "Se 4p": 9, "Mn 3d": 4, "Ge 4p": 3, "Ge 4s": 2, "Tl 6s": 1, "the rest": 13}, "shares_of_the_highest_filled_state_percent": {"Se 4p": 68, "Tl 6s": 25, "Mn 3d": 5, "the rest": 2}, "shares_of_the_lowest_empty_state_percent": {"Tl 6p": 77, "Ge 4p": 4, "Mn 3d": 3, "Se 4p": 1, "the rest": 14}}, "ground_state": {"method": "r²SCAN+rVV10", "program": "our DFT code", "energy_above_hull_meV_per_atom": 0, "magnetic_order": "antiferromagnetic"}, "notes_on_the_results": {"notes": ["Part of Tl 6p lies far down, among the s bands, which pull its lower mark down to −13.1 eV, and can pull its centre too, which comes out at −4.65 eV, so neither is given as a value.", "Part of Ge 4p lies far down, among the s bands, which pull its lower mark down to −12.9 eV, and can pull its centre too, which comes out at −5.74 eV, so neither is given as a value.", "The remaining notes are on the crystal's structure and ground state.", "In its magnetic order, a distortion shifts atoms by up to 0.01 Å, which is averaged out in the structure that is given."]}, "run_times": {"this_property": ["Our DFT code, r²SCAN+rVV10 single point with density of states (16 atoms, 75 k-points, 486-point k-mesh for the density of states, spin-polarised): 3.1 min on 16 vCPUs (Intel Xeon)."]}}